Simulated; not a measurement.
{"formula": "HoNiB4", "space_group": "I4/mmm", "property": "Bader charges", "method": {"name": "r²SCAN, with Bader's analysis of the density", "program": "our DFT code", "known_error": "In our tests on ten compounds of lanthanides with 4f in the core, our DFT code's charge on the lanthanide was 0.03 to 0.08 e higher than VASP's, and no other element's differed by more."}, "notes": ["Sites are numbered by element in the order of the structure's list, and are given only where an element's atoms differ by 0.05 e or more.", "A Bader charge is not an oxidation state: in a salt it's usually smaller, and in an alloy it also counts how the atoms share the space.", "Our own script averages the atoms' charges, and gives any maximum of the density on a bond between two like atoms of a non-metal or metalloid to those atoms.", "Electrons between the atoms, as in an electride, count as an atom's unless the density has a maximum there.", "The remaining notes are on the crystal's structure and ground state.", "Ho is calculated as trivalent, with its 4f electrons held in the core, so their moment and levels are left out. Its PAW file is pslibrary's, regenerated with an added f projector that was set by agreement with VASP."], "values": {"mean_charges_e": {"Ho": 1.8, "Ni": -0.11, "B": -0.42}, "charges_of_unlike_sites_e": {"B1": -0.36, "B2": -0.48}, "mean_basin_volumes_Å3": {"Ho": 13.8, "Ni": 11.2, "B": 8.6}}, "structure": {"cell": {"a": 7.482, "c": 8.476}, "sites": [["Ho", "4d", 0, 0.5, 0.25], ["Ho", "4e", 0, 0, 0.2961], ["Ni", "8i", 0.2276, 0, 0], ["B", "16l", 0.2238, 0.3883, 0], ["B", "16m", 0.2327, 0.2327, 0.1526]], "relaxed_in": "r²SCAN", "starting_structure": "a calculated one from the Materials Project"}, "ground_state": {"method": "r²SCAN", "program": "our DFT code", "energy_above_hull_meV_per_atom": 0, "magnetic_order_without_4f_moments": "none"}, "run_times": {"this_property": ["Our DFT code, r²SCAN single point with Bader charges (24 atoms, 384 k-points): 20 s on 16 vCPUs (AMD EPYC)."]}}